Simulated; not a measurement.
{"formula": "CaMgCo2F8", "space_group": "Cmmm", "property": "electric field gradients and quadrupole couplings", "method": {"name": "r²SCAN+U (U = 2.3 eV on Co)", "program": "dft", "known_error": "In our tests on 74 crystals, none a known magnet or with a U, 83 quadrupole couplings lay typically 10% from the measured ones, but small ones can be far off, and in four salts with nearly degenerate d orbitals Fe's Mössbauer splittings were mostly 1.6 to 3 times too large."}, "notes": ["The gradients are for atoms at rest. Vzz is the tensor's principal value of largest size. A coupling is the size of eQVzz/h, for the isotope's tabulated quadrupole moment Q (Stone, IAEA, INDC(NDS)-0833, 2021). A site's number counts its element's sites in the structure's order.", "The gradients are those of the magnetic state, whose order, uneven filling of the orbitals or slight distortion can give a site a gradient or an asymmetry that the structure's symmetry forbids. Where it makes a site's atoms differ, the largest is given. An NQR line leaves out the hyperfine field of that order, which would split it.", "The remaining notes are on the crystal's structure and ground state.", "In our tests on five chlorides and bromides, the gap in r²SCAN with a U was up to 1.5 eV too narrow. We have tested no fluoride, whose gap may be several eV too narrow.", "r²SCAN+U can choose the wrong magnetic order, or give one to a crystal that really has none."], "caution": "The crystal's structure or ground state is in some doubt; see the notes after the results.", "structure": {"cell": {"a": 6.7, "b": 6.831, "c": 6.514}, "sites": [["Ca", "2a", 0, 0, 0], ["Mg", "2d", 0, 0, 0.5], ["Co", "4l", 0, 0.5, 0.2604], ["F", "4i", 0, 0.3216, 0], ["F", "4j", 0, 0.2992, 0.5], ["F", "8o", 0.2, 0, 0.2747]], "relaxed_in": "r²SCAN+U (U = 2.3 eV on Co)", "starting_structure": "a calculated one from the Alexandria database"}, "values": {"sites": {"Ca": {"Vzz_1e21_V_per_m2": 3.4, "asymmetry": 0.18, "isotope": "43Ca", "quadrupole_coupling_size_MHz": 3.35, "highest_NQR_line_MHz": 0.716}, "Mg": {"Vzz_1e21_V_per_m2": 0.5, "asymmetry": 0.6, "isotope": "25Mg", "quadrupole_coupling_size_MHz": 2.41, "highest_NQR_line_MHz": 0.68}, "Co": {"Vzz_1e21_V_per_m2": -9.43, "asymmetry": 0.14, "Vzz_axis": "along c", "isotope": "59Co", "quadrupole_coupling_size_MHz": 95.8, "highest_NQR_line_MHz": 20.5}, "F1": {"Vzz_1e21_V_per_m2": 5.52, "asymmetry": 0.62}, "F2": {"Vzz_1e21_V_per_m2": -7.25, "asymmetry": 0.19}, "F3": {"Vzz_1e21_V_per_m2": 5.89, "asymmetry": 0.38}}}, "ground_state": {"method": "r²SCAN+U", "program": "dft", "energy_above_hull_meV_per_atom": 39, "magnetic_order": "antiferromagnetic"}, "notes_on_the_results": {"notes": ["By Löwdin's projections, Co's d orbitals hold 7.17 electrons, and dxy + dx²−y² − (dxz + dyz)/2 − dz² is −0.32, with z along the axis of Vzz. These counts move charge from anions to cations, so they compare only between sites with like neighbours, and to about 0.03 electron. A positive imbalance makes Vzz more positive, but uneven p orbitals, which aren't counted, often outweigh it.", "The remaining notes are on the crystal's structure and ground state.", "The electrons with a U may settle in several states, and this is the lowest that a search found in this cell."]}, "run_times": {"this_property": ["r²SCAN+U single point with electric field gradients (24 atoms, 128 k-points, spin-polarised): 22 s on 16 vCPUs (AMD EPYC).", "r²SCAN+U single point (24 atoms, 128 k-points, spin-polarised): 33 s on 16 vCPUs (AMD EPYC).", "Together these used 15 vCPU-minutes."]}}